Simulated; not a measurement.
{"material": "amorphous SiO₂/largely crystalline HfO₂ with an oxide layer of 50% Mg and 50% W", "family": "dipole layers between amorphous silica and largely crystalline hafnia", "design": {"dopant": "Mg", "codopant": "W", "share": 50}, "added_cations_1e14_per_cm2": {"Mg": 3.63, "W": 3.63}, "method": "Learned potentials made this structure. NEP89 quenched the two films, and PET-MAD relaxed them, and then, with every mass set to 25 u, melted the middle of the stack at 5000 K, held it at 3200 K for 4.5 ps, cooled it to 1400 K in 9 ps and then to 100 K, and relaxed it. r²SCAN at 500 eV (PAW, Γ point, dipole correction) then relaxed it for up to 12 steps, towards 0.12 eV/Å. Atoms tagged 0 stayed where the potentials put them, and those tagged 2 moved as one body. The undoped stacks' and crystalline oxides' values were calculated beforehand in the DFT code, with the same PAW files. A threshold shift is the vacuum step of a blank, which is the same stack with a layer of HfO₂, less this stack's.", "check_against_measurements": "This method missed its check: for six elements, differences between mean shifts were 0.32 V off, where 0.25 was allowed and predicting no change gives 0.44. That supports a large change's direction, and not its size. The other quantities are unchecked. No measured shift was compared for W.", "limits": "There is no silicon channel, gate metal or fixed charge, and the layer was put at the interface by hand. The potentials have no explicit long-range electrostatics. PET-MAD's energies favour large dipoles more than r²SCAN's do, so it probably exaggerates differences between layers. The slab's free faces can set its gap. The melt's height is fixed by an assumed volume for each oxide, which the added thickness mostly repeats.", "note": "This is one small glass. Its step scatters from glass to glass by 0.6 to 1.2 V, depending on the layer, so only the mean of many is a prediction. A state's shares are as the DFT code divides it among the atoms, and another division would give other shares.", "zero_of_the_shifts": "The blank only adds HfO₂ to HfO₂, which should shift nothing, yet its vacuum step lies 0.26 ± 0.05 V from that of the stack with no layer, for an unknown cause. So the zero of these shifts is unsure by about that much, and those from the blank were mostly more negative than the measured ones. This layer's mean shift is negative from the blank and positive from the stack with no layer, so the calculation doesn't show which way it moves a threshold.", "threshold_shift_of_all_cells_V": {"mean": -0.218, "standard_error": 0.084, "cells": 128, "mean_from_the_stack_with_no_layer": 0.047}, "r2SCAN": {"vacuum_step_hafnia_less_silica_eV": -3.073, "slab_gap_eV": 1.889, "highest_filled_state_shares": {"Si": 0.04, "O": 0.95, "Hf": 0.0, "W": 0.0, "Mg": 0.02}, "lowest_empty_state_shares": {"Si": 0.0, "O": 0.39, "Hf": 0.05, "W": 0.56, "Mg": 0.0}, "threshold_shift_V": 1.379, "largest_force_left_eV_per_angstrom": 0.072, "dopants": {"Mg": {"effective_coordination_number": 4.29, "oxygen_bond_angstrom": 2.001, "share_of_its_oxygens_on_Si": 0.62, "share_of_its_oxygens_on_Hf": 0.38}, "W": {"effective_coordination_number": 4.42, "oxygen_bond_angstrom": 1.829, "share_of_its_oxygens_on_Si": 0.11, "share_of_its_oxygens_on_Hf": 0.74}}, "Si_O_Si_bridges": 43, "oxygens_on_one_Si": 10, "O_O_bonds": 0}, "structure_from_the_learned_potentials": {"cell_angstrom": [10.5, 10.5, 30.0], "elements": "Si O O O O O Si O O O O O Si Si O Si O O O Si O O O Si O Si Si Si O O Si Si O Si Si Si O O O Si Si O Si O O Si O O O O O Si O Si O O O O Si O Si O Si O O O O O O O O O O O O O O O Hf Hf O O O O O Hf Hf Hf Hf O O O O O O O Hf O Hf Hf O Hf O Hf Hf O O O O O Hf O O O O O O Hf O O O Hf O O Hf Hf O Hf O O Hf O Hf Hf O Hf O O O O O O Hf Hf O O W O O O W Mg O O O O O O O Mg Mg Mg O O W O W O", "tags": "110111110011111110000100100001110110001000001000001010101010001011100111111222121221212111212211212222212221112112122112121111122212212211122211111111111111111111111111", "positions_angstrom": [[9.614, 1.493, 12.038], [7.525, 8.621, 13.962], [5.498, 1.942, 8.023], [5.641, 8.179, 12.102], [8.111, 2.035, 12.448], [3.658, 7.74, 10.278], [2.498, 6.782, 9.652], [5.779, 6.139, 10.484], [8.62, 5.064, 6.924], [3.021, 6.167, 8.23], [2.851, 2.58, 12.407], [3.764, 5.577, 12.873], [5.224, 7.658, 10.635], [2.306, 5.815, 12.336], [1.603, 7.252, 12.751], [3.759, 10.129, 13.886], [6.219, 6.618, 14.197], [2.45, 4.68, 6.021], [6.457, 4.384, 8.252], [3.416, 8.642, 6.485], [3.221, 0.674, 7.663], [8.204, 5.81, 9.508], [1.993, 8.897, 7.281], [6.089, 3.212, 7.201], [7.279, 4.204, 11.452], [8.752, 9.887, 7.546], [2.376, 6.126, 6.715], [6.188, 8.374, 8.036], [5.011, 3.895, 6.198], [3.718, 1.527, 10.113], [1.733, 7.964, 14.203], [4.036, 1.716, 11.696], [9.232, 0.253, 6.246], [7.304, 5.666, 10.852], [6.815, 3.02, 12.481], [0.744, 7.982, 7.807], [3.233, 3.182, 8.016], [9.786, 8.64, 7.718], [1.135, 7.616, 9.336], [7.53, 5.58, 8.04], [8.826, 3.444, 6.825], [0.48, 1.343, 7.864], [0.002, 1.269, 6.304], [3.533, 9.895, 5.454], [2.171, 5.641, 10.723], [3.462, 3.5, 6.417], [7.404, 2.807, 6.354], [4.726, 8.61, 7.418], [8.807, 0.345, 8.865], [3.287, 2.171, 5.51], [7.334, 4.812, 16.828], [3.953, 1.818, 8.565], [9.697, 10.459, 12.383], [2.821, 0.724, 6.057], [1.277, 4.721, 13.005], [9.991, 2.781, 5.897], [5.52, 2.305, 11.766], [9.069, 2.975, 8.367], [6.846, 7.524, 12.974], [6.768, 6.92, 7.618], [9.789, 1.638, 8.924], [0.836, 6.633, 6.877], [1.542, 3.115, 13.254], [7.237, 9.408, 7.372], [4.044, 0.264, 12.445], [10.082, 1.856, 10.488], [0.201, 2.326, 12.935], [3.229, 7.18, 5.804], [1.272, 0.677, 5.543], [4.741, 9.03, 14.494], [4.013, 4.672, 15.82], [6.074, 8.596, 9.616], [0.857, 8.509, 20.399], [8.89, 5.305, 20.934], [9.356, 1.751, 20.711], [10.132, 5.346, 24.496], [2.075, 5.352, 24.536], [7.643, 3.604, 22.728], [2.672, 2.005, 19.187], [0.927, 0.097, 24.116], [6.573, 7.641, 19.75], [10.17, 3.596, 22.539], [2.076, 8.846, 24.536], [4.554, 0.7, 18.762], [4.877, 5.358, 24.478], [10.205, 10.378, 20.328], [3.508, 8.851, 23.001], [10.02, 3.616, 20.385], [4.815, 7.041, 20.389], [3.849, 8.896, 20.69], [4.878, 1.858, 24.479], [1.631, 0.235, 19.475], [10.169, 7.098, 22.54], [4.918, 7.103, 22.519], [2.963, 1.748, 17.162], [5.929, 10.21, 16.599], [8.76, 5.354, 23.024], [3.417, 7.054, 18.87], [8.76, 1.854, 23.023], [0.928, 7.099, 24.118], [7.645, 7.106, 22.728], [6.168, 0.106, 24.111], [4.877, 8.856, 24.475], [6.102, 8.155, 15.546], [0.929, 3.598, 24.118], [2.389, 0.098, 22.718], [4.917, 3.601, 22.523], [1.889, 5.079, 17.455], [0.228, 8.431, 14.858], [3.991, 5.282, 20.995], [6.17, 3.605, 24.111], [6.754, 3.186, 18.919], [3.903, 3.626, 18.761], [7.317, 5.356, 24.54], [3.822, 1.927, 20.85], [2.392, 3.601, 22.721], [10.132, 8.854, 24.495], [7.073, 6.598, 18.138], [7.083, 10.422, 19.365], [2.079, 1.848, 24.536], [3.334, 9.404, 17.295], [6.17, 7.106, 24.108], [5.594, 5.427, 19.095], [7.542, 8.265, 17.047], [9.842, 7.074, 20.436], [3.939, 5.416, 17.648], [0.688, 5.778, 19.695], [3.509, 1.851, 23.004], [7.32, 1.857, 24.546], [7.641, 0.108, 22.729], [5.162, 3.656, 20.375], [7.317, 8.857, 24.542], [3.508, 5.353, 23.003], [5.583, 0.433, 20.533], [2.389, 7.101, 22.716], [8.759, 8.857, 23.022], [8.939, 8.9, 20.905], [8.139, 1.756, 16.98], [10.304, 5.683, 16.108], [4.916, 0.104, 22.522], [10.137, 1.848, 24.492], [10.168, 0.094, 22.537], [2.359, 8.753, 19.142], [7.804, 10.255, 17.576], [1.203, 0.091, 16.355], [2.396, 6.984, 15.25], [0.113, 9.335, 16.572], [5.438, 2.401, 16.584], [6.296, 3.558, 13.896], [6.343, 2.08, 21.005], [4.211, 0.372, 16.932], [3.621, 2.781, 15.529], [1.894, 3.167, 14.825], [9.714, 9.983, 18.324], [9.78, 3.932, 18.289], [3.898, 0.826, 15.048], [7.844, 6.718, 11.997], [9.135, 6.637, 18.487], [9.047, 10.031, 15.846], [9.233, 9.498, 13.878], [5.073, 5.058, 14.138], [1.805, 5.131, 15.279], [2.303, 9.468, 13.939], [1.306, 3.068, 20.015], [6.966, 3.09, 17.19], [5.387, 6.842, 16.908], [0.108, 5.462, 17.822], [0.938, 8.062, 17.669]]}, "structure_after_r2SCAN": {"cell_angstrom": [10.5, 10.5, 30.0], "elements": "Si O O O O O Si O O O O O Si Si O Si O O O Si O O O Si O Si Si Si O O Si Si O Si Si Si O O O Si Si O Si O O Si O O O O O Si O Si O O O O Si O Si O Si O O O O O O O O O O O O O O O Hf Hf O O O O O Hf Hf Hf Hf O O O O O O O Hf O Hf Hf O Hf O Hf Hf O O O O O Hf O O O O O O Hf O O O Hf O O Hf Hf O Hf O O Hf O Hf Hf O Hf O O O O O O Hf Hf O O W O O O W Mg O O O O O O O Mg Mg Mg O O W O W O", "tags": "110111110011111110000100100001110110001000001000001010101010001011100111111222121221212111212211212222212221112112122112121111122212212211122211111111111111111111111111", "positions_angstrom": [[9.752, 1.465, 12.039], [7.708, 8.614, 13.943], [5.498, 1.942, 8.023], [5.726, 8.155, 12.119], [8.269, 2.034, 12.488], [3.702, 7.679, 10.326], [2.517, 6.768, 9.652], [5.86, 6.104, 10.546], [8.62, 5.064, 6.924], [3.021, 6.167, 8.23], [3.048, 2.535, 12.452], [3.858, 5.51, 12.888], [5.276, 7.618, 10.654], [2.408, 5.74, 12.314], [1.732, 7.182, 12.755], [4.01, 10.084, 13.865], [6.398, 6.606, 14.172], [2.45, 4.68, 6.021], [6.457, 4.384, 8.252], [3.416, 8.642, 6.485], [3.221, 0.674, 7.663], [8.253, 5.804, 9.486], [1.993, 8.897, 7.281], [6.089, 3.212, 7.201], [7.447, 4.236, 11.52], [8.752, 9.887, 7.546], [2.376, 6.126, 6.715], [6.188, 8.374, 8.036], [5.011, 3.895, 6.198], [3.795, 1.513, 10.127], [1.99, 7.909, 14.17], [4.215, 1.7, 11.679], [9.232, 0.253, 6.246], [7.411, 5.672, 10.855], [6.967, 3.006, 12.476], [0.744, 7.982, 7.807], [3.233, 3.182, 8.016], [9.786, 8.64, 7.718], [1.156, 7.606, 9.344], [7.53, 5.58, 8.04], [8.826, 3.444, 6.825], [0.48, 1.343, 7.864], [0.002, 1.269, 6.304], [3.533, 9.895, 5.454], [2.226, 5.593, 10.712], [3.462, 3.5, 6.417], [7.404, 2.807, 6.354], [4.726, 8.61, 7.418], [8.807, 0.345, 8.865], [3.287, 2.171, 5.51], [7.656, 4.769, 16.805], [3.953, 1.818, 8.565], [9.826, 10.426, 12.371], [2.821, 0.724, 6.057], [1.409, 4.646, 13.019], [9.991, 2.781, 5.897], [5.686, 2.33, 11.7], [9.069, 2.975, 8.367], [6.982, 7.543, 12.947], [6.768, 6.92, 7.618], [9.789, 1.638, 8.924], [0.836, 6.633, 6.877], [1.717, 3.05, 13.276], [7.237, 9.408, 7.372], [4.311, 0.258, 12.449], [10.138, 1.852, 10.484], [0.392, 2.24, 12.941], [3.229, 7.18, 5.804], [1.272, 0.677, 5.543], [4.978, 9.004, 14.532], [4.28, 4.63, 15.826], [6.092, 8.563, 9.624], [1.227, 8.475, 20.388], [9.296, 5.249, 20.956], [9.745, 1.7, 20.738], [10.578, 5.298, 24.508], [2.521, 5.304, 24.547], [8.089, 3.556, 22.739], [3.048, 1.962, 19.201], [1.373, 0.049, 24.128], [6.95, 7.594, 19.732], [10.615, 3.548, 22.551], [2.522, 8.798, 24.547], [4.93, 0.694, 18.737], [5.322, 5.31, 24.489], [10.582, 10.328, 20.301], [3.953, 8.803, 23.013], [10.406, 3.556, 20.388], [5.207, 6.989, 20.387], [4.242, 8.851, 20.698], [5.324, 1.81, 24.491], [1.998, 0.19, 19.468], [10.615, 7.05, 22.551], [5.364, 7.055, 22.53], [3.278, 1.712, 17.171], [6.265, 10.19, 16.555], [9.206, 5.306, 23.035], [3.78, 6.994, 18.898], [9.205, 1.806, 23.035], [1.373, 7.051, 24.13], [8.091, 7.058, 22.74], [6.614, 0.058, 24.123], [5.322, 8.808, 24.487], [6.359, 8.124, 15.55], [1.374, 3.55, 24.13], [2.835, 0.05, 22.729], [5.362, 3.553, 22.534], [2.222, 5.072, 17.451], [0.503, 8.374, 14.861], [4.399, 5.228, 21.013], [6.615, 3.557, 24.122], [7.008, 3.082, 18.816], [4.241, 3.596, 18.776], [7.762, 5.308, 24.552], [4.217, 1.881, 20.855], [2.837, 3.553, 22.732], [10.578, 8.806, 24.507], [7.419, 6.552, 18.106], [7.45, 10.378, 19.338], [2.524, 1.8, 24.547], [3.722, 9.363, 17.321], [6.615, 7.058, 24.119], [5.98, 5.375, 19.111], [7.857, 8.22, 17.02], [10.215, 7.034, 20.44], [4.272, 5.358, 17.657], [1.066, 5.773, 19.689], [3.954, 1.803, 23.015], [7.765, 1.809, 24.557], [8.087, 0.06, 22.741], [5.546, 3.611, 20.36], [7.762, 8.809, 24.553], [3.953, 5.305, 23.015], [5.97, 0.4, 20.511], [2.834, 7.053, 22.728], [9.205, 8.809, 23.034], [9.329, 8.86, 20.922], [8.462, 1.722, 16.933], [10.604, 5.648, 16.12], [5.362, 0.056, 22.534], [10.582, 1.8, 24.504], [10.613, 0.046, 22.548], [2.74, 8.702, 19.149], [8.136, 10.218, 17.531], [1.553, 0.021, 16.32], [2.683, 6.966, 15.228], [0.448, 9.28, 16.561], [5.719, 2.336, 16.509], [6.403, 3.489, 13.904], [6.741, 2.039, 20.986], [4.546, 0.358, 16.907], [3.896, 2.741, 15.463], [2.126, 3.126, 14.839], [10.049, 9.933, 18.309], [10.152, 3.898, 18.317], [4.13, 0.772, 15.042], [7.976, 6.764, 11.953], [9.479, 6.607, 18.507], [9.373, 9.979, 15.835], [9.469, 9.42, 13.865], [5.249, 5.049, 14.089], [2.126, 5.1, 15.259], [2.562, 9.404, 13.861], [1.694, 3.024, 20.046], [7.258, 3.035, 17.092], [5.705, 6.784, 16.93], [0.45, 5.444, 17.824], [1.295, 8.031, 17.663]]}, "run_times": ["melt and quench of 2 cells with the learned potential PET-MAD, 64 runs (168 atoms): 2,163 to 6,279 s each on 4 vCPUs (AMD EPYC, Intel Xeon).", "r²SCAN relaxation, 128 runs (168 atoms): 108 to 1,215 s each on 16 vCPUs (AMD EPYC, Intel Xeon).", "HSE06 single point, 4 runs (168 atoms): 489 to 774 s each on 16 vCPUs (AMD EPYC)."]}